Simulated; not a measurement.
{"material": "Fm-3m Al(100) on P4/mmm MnPt(001)", "family": "joints between two conductors", "design": {"substrate": "MnPt", "film": "Al", "fit": 1}, "method": "One abrupt interface between two stoichiometric slabs in vacuum, at 0 K, with the film strained to the substrate. Indices are on the axes of each space group's standard setting. Each crystal was relaxed beforehand in r²SCAN+rVV10 in VASP. The learned potential PET-MAD ranked its faces and endings, and with D3 chose the arrangement, and but for magnetic metals and some other magnets set the film's thinning and inner displacements and each slab's far face, which DFT holds as they are. r²SCAN+rVV10 in our DFT code (PAW, 480 eV, dipole correction) relaxed up to 6 Å on each side of the interface, and the same atoms of each slab alone, for up to three pairs of endings. The values are those of the pair with the highest work of separation less the cost of its two cuts, which is the potential's less what the bare slabs gain in DFT.", "check_against_measurements": {"summary": "The works were compared with published values for 30 pairs. The 6 pairs of solid elements, whose values rest on estimated surface energies, were 0.27 J/m² off (root mean square), but the 24 of a metal on a carbide, nitride or boride, mostly measured as liquid drops and then raised by 28% (the median by which the solid metals' calculated surface energies exceed their liquids' measured surface tensions), were 1.3 J/m² too high on average, and their differences hardly beat predicting none (1.15 against 1.26 J/m²). The work functions of 41 faces, nearly all of elements, were 0.31 eV off, and 0.11 eV too low on average. Works between other compounds, and the distance, are unchecked. About a fifth of the library was added after this comparison: most of its magnets, ordered alloys and semimetals, every crystal of over 24 atoms, and those with Pr, Nd or a noble gas.", "properties": {"work of separation": {"bar": "missed, with an error in a change of 1.18 J/m², against a bar of 0.45 and 1.44 for predicting no change", "least_change_taken_as_resolved": "1.45 J/m²"}, "contact potential": {"bar": "missed, with an error in a change of 0.41 eV, against a bar of 0.30 and 0.82 for predicting no change", "least_change_taken_as_resolved": "0.45 eV"}}}, "warnings": ["r²SCAN often makes a magnetic metal's moments too large, as it may MnPt's.", "Nothing tests how far the two crystals would react in time, or whether this interface could be grown. Other faces, endings or oxygen contents can give very different values."], "substrate": {"formula": "MnPt", "space_group": "P4/mmm", "lattice_lengths_A": [2.826, 2.826, 3.649], "face": "(001)", "cells_in_the_ending": 1, "outer_planes_before_relaxing": "Pt₂, Mn₂ at 1.8 Å", "on_the_relaxed_bare_face": "each element's outermost atom lies at a depth of 0.0 Å for Pt and 1.7 Å for Mn", "bare_work_function_eV": 5.15}, "film": {"formula": "Al", "space_group": "Fm-3m", "lattice_lengths_A": [3.978, 3.978, 3.978], "face": "(100)", "cells_in_the_ending": 1, "outer_planes_before_relaxing": "Al, Al at 2.0 Å", "note": "The lattice lengths are the unstrained crystal's, and the bare levels the strained film's.", "bare_work_function_eV": 4.29}, "fit": "2 cells of Al(100) on 1 of MnPt(001), with [010] along [110], in 16.0 Å² and 28 atoms; the film is strained by +0.5% and +0.5% in the plane and −0.4% along its normal", "values": {"work_of_separation_J_per_m2": 5.23, "shortest_distance_across_A": 2.61, "contact_potential_eV": -0.87}, "standard_errors": {}, "definitions": {"work_of_separation_J_per_m2": "The energy to part the interface into two relaxed slabs, with the film still strained.", "shortest_distance_across_A": "The shortest distance between an atom of the substrate and one of the film.", "contact_potential_eV": "The film's work function less the substrate's, on the bare faces that join."}, "search": ["the learned potential PET-MAD, with D3's dispersion, relaxed 32 placings of 2 pairs of endings, and has a work of separation of 4.82 J/m² for this one", "MnPt ends, before relaxing and in one cell of its face, in Pt₂, Mn₂ at 1.8 Å", "the potential has no spin, and was given V in place of Mn", "in the search, magnetic MnPt kept its bulk's structure throughout"], "other_endings": ["in the same DFT with MnPt ending in Mn₂, Pt₂ at 1.8 Å, which ranks 2.10 J/m² behind: contact potential −0.20 eV and work of separation 3.28 J/m², with a bare work function of 4.49 eV for MnPt and Al–Mn nearest across (its joined cell's furthest atom, of Al, moved 0.11 Å)"], "bonding": "shortest distance across 2.61 Å (Al–Pt, the film's atom first); contacts within 1.17 times their covalent radii and 0.7 Å of both atoms' shortest: Al–Pt 50.1 per nm² at 2.61 Å", "magnetism": ["bulk MnPt is antiferromagnetic, with 4.0 µB on Mn, which came lowest from 6 collinear starts in VASP's r²SCAN before it was relaxed, by 72 meV for each magnetic atom; longer and non-collinear orders weren't tried, and the real crystal's may differ", "in our DFT code's spheres, which differ from VASP's, its magnetic atoms nearest the interface have 4.0 µB on Mn, against 3.9 µB on Mn at the bare face; inside the slab they have 4.0 µB on Mn", "MnPt's cells are counted as magnetic ones, and its slab's moments needn't cancel", "with spins started as in the bulk, the joined cell has 0.0 µB, and its parts 0.0"], "moments_of_the_structures_atoms_bohr_magnetons": [4.27, -4.27, 0.0, 0.0, 4.03, -4.03, 0.0, -0.0, 4.03, -4.03, -0.0, 0.0, 4.02, -4.02, -0.0, 0.0, 0.0, 0.0, -0.0, 0.01, -0.0, -0.0, -0.0, -0.0, -0.0, -0.01, 0.0, 0.0], "structure": {"cell_A": [[3.996, 0.0, 0.0], [0.0, 3.996, 0.0], [0.0, 0.0, 38.4]], "symbols": "Mn Mn Pt Pt Mn Mn Pt Pt Mn Mn Pt Pt Mn Mn Pt Pt Al Al Al Al Al Al Al Al Al Al Al Al", "substrate_atoms": 16, "positions_from_the_learned_potential_A": [[0.0, 0.0, 6.94], [2.0, 2.0, 6.94], [2.0, 0.0, 8.77], [0.0, 2.0, 8.77], [0.0, 0.0, 10.59], [2.0, 2.0, 10.59], [2.0, 0.0, 12.42], [0.0, 2.0, 12.42], [0.0, 0.0, 14.24], [2.0, 2.0, 14.24], [2.0, 0.0, 16.07], [0.0, 2.0, 16.07], [0.0, 0.0, 17.89], [2.0, 2.0, 17.89], [2.0, 0.0, 19.71], [0.0, 2.0, 19.71], [1.99, 0.0, 31.46], [1.99, 2.0, 29.43], [1.99, 0.01, 27.43], [1.99, 2.01, 25.43], [1.99, 0.01, 23.44], [2.0, 2.0, 21.44], [3.99, 2.0, 31.46], [3.99, 0.01, 29.43], [3.99, 2.01, 27.43], [3.99, 0.01, 25.43], [3.99, 2.01, 23.44], [0.0, 0.0, 21.43]], "relaxed_positions_A": [[0.0, 0.0, 6.94], [2.0, 2.0, 6.94], [2.0, 0.0, 8.77], [0.0, 2.0, 8.77], [0.0, 0.0, 10.59], [2.0, 2.0, 10.59], [2.0, 0.0, 12.42], [0.0, 2.0, 12.42], [0.0, 0.0, 14.24], [2.0, 2.0, 14.24], [2.0, 0.0, 16.06], [0.0, 2.0, 16.06], [0.0, 0.0, 17.87], [2.0, 2.0, 17.87], [2.0, 0.0, 19.76], [0.0, 2.0, 19.76], [1.99, 0.01, 31.51], [1.99, 2.0, 29.49], [1.99, 0.01, 27.48], [1.99, 2.0, 25.45], [2.0, 0.01, 23.44], [2.0, 2.0, 21.44], [3.99, 2.0, 31.51], [3.99, 0.01, 29.49], [3.99, 2.01, 27.48], [3.99, 0.01, 25.45], [3.99, 2.0, 23.44], [-0.0, 0.0, 21.44]], "largest_force_eV_per_A": 0.026}, "run_times": ["structure search with the learned potential PET-MAD and D3 (28 atoms): 61 s on 16 vCPUs (AMD EPYC).", "r²SCAN+rVV10 relaxation of a slab in our DFT code, 5 runs (12 to 28 atoms): 19 to 87 s each on 16 vCPUs (AMD EPYC, Intel Xeon).", "r²SCAN+rVV10 single point of a slab in our DFT code, 5 runs (12 to 28 atoms): 11 to 82 s each on 16 vCPUs (AMD EPYC, Intel Xeon)."]}